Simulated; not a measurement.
{"formula": "Cs2ScGaS4", "space_group": "Fddd", "property": "band gap", "method": {"name": "HSE06, without phonons or spin–orbit coupling, but for the values that name the coupling", "program": "dft", "known_error": "In our tests on 150 semiconductors to which it gave 1 to 4 eV, HSE06 missed the measured gap by 0.3 eV on average, and was up to about 1 eV too narrow in ionic ones."}, "structure": {"origin_choice": 2, "cell": {"a": 5.927, "b": 13.844, "c": 24.885}, "sites": [["Cs", "16g", 0.125, 0.125, 0.3018], ["Sc", "8a", 0.125, 0.125, 0.125], ["Ga", "8b", 0.125, 0.125, 0.625], ["S", "32h", 0.1087, 0.2802, 0.8237]], "relaxed_in": "r²SCAN+rVV10", "starting_structure": "a calculated one from the Alexandria database"}, "values": {"band_gap_eV": 3.89, "gap_type": "direct", "valence_top_at": "Γ", "conduction_bottom_at": "Γ", "least_direct_gap_eV": 3.89, "band_gap_with_spin_orbit_eV": 3.89}, "ground_state": {"method": "r²SCAN+rVV10", "program": "dft", "energy_above_hull_meV_per_atom": 86, "band_gap_eV": 3.23, "magnetic_order": "none"}, "notes_on_the_results": {"notes": ["Spin–orbit coupling doesn't change the gap in r²SCAN on this structure, and so is taken not to change HSE06's."]}, "run_times": {"this_property": ["HSE06 single point with band energies (16 atoms, 15 k-points, bands at 4 k-points): 24 s on 16 vCPUs (Intel Xeon).", "r²SCAN single point, 2 runs (16 atoms): 14 s (20 k-points) and 34 s (80 k-points) on 4 vCPUs (Intel Xeon).", "r²SCAN single point with band energies (16 atoms, 20 k-points, bands at 45 k-points): 21 s on 16 vCPUs (Intel Xeon).", "r²SCAN single point with band energies (16 atoms, 20 k-points, bands at 4 k-points): 15 s on 4 vCPUs (Intel Xeon).", "r²SCAN+SOC single point with band energies (16 atoms, 20 k-points, with a search for the band edges over many further k-points): 41 s on 16 vCPUs (Intel Xeon).", "Together these used 27 vCPU-minutes.", "Of these, the runs added for a study of the band edges with spin–orbit coupling (methods run: r²SCAN, r²SCAN+SOC) used 21 vCPU-minutes.", "A calculation may also rest on runs that weren't added for it."]}}